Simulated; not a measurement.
{"series": "The residual resistivity of conductors with B between the sites, about 3 for each 100 of all the crystal's sites", "what_changes": "the host", "about": "These values are gathered from the members' own records, and the series may have further members that aren't given here. A pair of members is compared in the methods that have both. The methods disagree on it if two put it in opposite orders, each by more than any stated margin, and it's otherwise too close to tell if one is within that margin. Signs are counted likewise. A percentage is null where the mean size is within the margin. Agreement between methods doesn't show that they're right.", "quantities": [{"quantity": "the residual resistivity, in µΩ·cm", "methods_and_checks": [{"for": ["Cu (fcc), with 2.9 for each 100 of all its sites", "Al (fcc), with 2.9 for each 100 of all its sites", "Al3Sc (L12), with 2.9 for each 100 of all its sites", "Co (hcp), with 3.1 for each 100 of all its sites", "CuAl2 (θ phase), with 2.9 for each 100 of all its sites", "Ir (fcc), with 2.9 for each 100 of all its sites", "Mo (bcc), with 3.0 for each 100 of all its sites", "Rh (fcc), with 2.9 for each 100 of all its sites", "Ru (hcp), with 3.1 for each 100 of all its sites", "RuAl (CsCl type), with 2.8 for each 100 of all its sites", "Ta (bcc), with 3.0 for each 100 of all its sites", "Ti (hcp), with 3.1 for each 100 of all its sites", "W (bcc), with 3.0 for each 100 of all its sites"], "about": "The Kubo–Greenwood formula on plane-wave DFT in VASP, with our own extrapolation from an added scattering rate η to none, in three random supercells of about 200 sites, with their atoms at rest after relaxations by a learned potential and then PBEsol. That potential alone chose the place between the sites. The cells' scatter leaves a value unsure by several per cent or more, in all the methods alike, so close members' order is unsure. We didn't calculate whether a crystal would hold so much disorder. We compared about 680 of our results with about 3 defects for each 100 sites, in PBEsol, with the dilute limit by another method and program, which they needn't match exactly. In hosts with ample carriers, about 530 defects with no spin gave a median of 0.99 times that limit, with four fifths between 0.78 and 1.22 times, and all between 0.3 and 2.5. Another 70 weak scatterers, whose limit is under 5 µΩ·cm, gave 0.8 to 2.3 times, and 34 that were run with spin 0.2 to 1.9. In semimetals and other hosts with few carriers, 46 gave 0.1 to 3.3 times. That leaves out the cases that we call unresolved and ten whose guests lay in another place, and no larger amount was compared. The functionals share these errors, so their spread is no bound on them. This method narrowly passed its lab check on crystals. r²SCAN (or PBEsol, for three with moments) was off by a factor of 1.32 on average, where our limit for passing is 1.35, against the measured residual resistivities of 21 crystals with 2 to 26% of vacancies or solutes. It gave 0.6 to 1.3 times the measured value, but 3.5 times for one nitride whose perfect crystal is unstable. It put in the right order all ten pairs that differ only in amount, and whose measured values differ by over 20%. None had interstitials or exchanged atoms, and none was of NiAl, TiN, Ru, Mo, Rh or Ir."}, {"for": ["CuAl2 (θ phase), with 2.9 for each 100 of all its sites (begun at the place that a DFT search chose)"], "about": "The Kubo–Greenwood formula on plane-wave DFT in VASP, with our own extrapolation from an added scattering rate η to none, in three random supercells of about 200 sites, with their atoms at rest after relaxations by a learned potential and then PBEsol. The cells' scatter leaves a value unsure by several per cent or more, in all the methods alike, so close members' order is unsure. We didn't calculate whether a crystal would hold so much disorder. We compared about 680 of our results with about 3 defects for each 100 sites, in PBEsol, with the dilute limit by another method and program, which they needn't match exactly. In hosts with ample carriers, about 530 defects with no spin gave a median of 0.99 times that limit, with four fifths between 0.78 and 1.22 times, and all between 0.3 and 2.5. Another 70 weak scatterers, whose limit is under 5 µΩ·cm, gave 0.8 to 2.3 times, and 34 that were run with spin 0.2 to 1.9. In semimetals and other hosts with few carriers, 46 gave 0.1 to 3.3 times. That leaves out the cases that we call unresolved and ten whose guests lay in another place, and no larger amount was compared. The functionals share these errors, so their spread is no bound on them. This method narrowly passed its lab check on crystals. r²SCAN (or PBEsol, for three with moments) was off by a factor of 1.32 on average, where our limit for passing is 1.35, against the measured residual resistivities of 21 crystals with 2 to 26% of vacancies or solutes. It gave 0.6 to 1.3 times the measured value, but 3.5 times for one nitride whose perfect crystal is unstable. It put in the right order all ten pairs that differ only in amount, and whose measured values differ by over 20%. None had interstitials or exchanged atoms, and none was of NiAl, TiN, Ru, Mo, Rh or Ir."}], "members": [{"member": "Cu (fcc), with 2.9 for each 100 of all its sites", "r²SCAN": 12.4, "PBEsol": 12.1, "LDA": 12.2}, {"member": "Al (fcc), with 2.9 for each 100 of all its sites", "r²SCAN": 8.0, "PBEsol": 7.0, "LDA": 6.9}, {"member": "Al3Sc (L12), with 2.9 for each 100 of all its sites", "r²SCAN": 25.4, "PBEsol": 25.8, "LDA": 25.9}, {"member": "Co (hcp), with 3.1 for each 100 of all its sites", "note": "In PBEsol and LDA a higher range of η moves the value by over 20%. Its moments began parallel, and its electrons' spins never flip. Unaligned moments or spin–orbit coupling could raise the value. r²SCAN tends to overestimate metals' moments. The methods differ by over 30%.", "PBEsol": 9.7, "r²SCAN": 14.7, "LDA": 8.8}, {"member": "CuAl2 (θ phase), with 2.9 for each 100 of all its sites", "r²SCAN": 15.1, "PBEsol": 13.8, "LDA": 13.6}, {"member": "CuAl2 (θ phase), with 2.9 for each 100 of all its sites (begun at the place that a DFT search chose)", "r²SCAN": 15.9, "PBEsol": 14.5, "LDA": 14.3}, {"member": "Ir (fcc), with 2.9 for each 100 of all its sites", "note": "Spin–orbit coupling, which these values lack, raised the resistivity of a lone defect of their sort by 18% in our other runs.", "r²SCAN": 5.2, "PBEsol": 5.4, "LDA": 5.3}, {"member": "Mo (bcc), with 3.0 for each 100 of all its sites", "r²SCAN": 16.8, "PBEsol": 16.3, "LDA": 16.1}, {"member": "Rh (fcc), with 2.9 for each 100 of all its sites", "r²SCAN": 4.6, "PBEsol": 4.8, "LDA": 4.8}, {"member": "Ru (hcp), with 3.1 for each 100 of all its sites", "r²SCAN": 8.1, "PBEsol": 8.0, "LDA": 8.0}, {"member": "RuAl (CsCl type), with 2.8 for each 100 of all its sites", "r²SCAN": 8.5, "PBEsol": 8.3, "LDA": 8.3}, {"member": "Ta (bcc), with 3.0 for each 100 of all its sites", "r²SCAN": 17.4, "PBEsol": 17.0, "LDA": 17.0}, {"member": "Ti (hcp), with 3.1 for each 100 of all its sites", "r²SCAN": 83.7, "PBEsol": 81.9, "LDA": 80.8}, {"member": "W (bcc), with 3.0 for each 100 of all its sites", "note": "Spin–orbit coupling, which these values lack, raised the resistivity of a lone defect of their sort by 17% in our other runs.", "r²SCAN": 17.7, "PBEsol": 16.8, "LDA": 16.1}], "agreement": {"margin": 2.0, "all methods": {"on_each_member's_sign": {"agree": 14, "disagree": 0}, "on_each_pair's_order": {"agree": 71, "disagree": 1, "too_close_to_tell": 19}}, "PBEsol against r²SCAN": {"on_each_member's_sign": {"agree": 14, "disagree": 0}, "on_each_pair's_order": {"agree": 72, "disagree": 1, "too_close_to_tell": 18}, "mean_difference": -0.864, "mean_absolute_difference_as_percent_of_the_mean_size": 5.4, "mean_absolute_difference_in_changes_between_members_as_percent_of_their_mean_size": 8.3}, "LDA against r²SCAN": {"on_each_member's_sign": {"agree": 14, "disagree": 0}, "on_each_pair's_order": {"agree": 71, "disagree": 1, "too_close_to_tell": 19}, "mean_difference": -1.1, "mean_absolute_difference_as_percent_of_the_mean_size": 6.7, "mean_absolute_difference_in_changes_between_members_as_percent_of_their_mean_size": 10.5}}}]}